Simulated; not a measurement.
{"formula": "LaPd2Ge2", "space_group": "I4/mmm", "property": "surface energy and work function", "of": {"face": "(1 0 1)", "termination": "half a plane of La, with Pd at 1.01 Å beneath it as cut"}, "method": {"name": "r²SCAN on a slab", "program": "dft", "known_error": "In our r²SCAN tests, work functions were 0.2 eV too low on average and up to 0.7 (37 faces of 16 crystals), and five elements' mean surface energies within 21% of measurement; compounds' are untested."}, "notes": ["The surface stress is rough: in our test on one face of a metal, it went from 0.8 to 1.9 N/m with the mesh and the thickness.", "The cut leaves half of one plane on each side, and a face that ends in a whole plane can have very different values.", "The cut breaks 16.5 La–Ge (3.35 Å), 16.5 La–Pd (3.35 Å), 8.3 Pd–Ge (2.54 Å) and 8.3 Pd–Pd (3.10 Å) bonds per nm², for the two new faces together.", "The slab is bare and stoichiometric. A learned potential (PET-OMat) chose its cut and starting positions, from which r²SCAN relaxed it. A reconstruction may have been missed, and no other thickness was tried."], "caution": "The crystal's structure or ground state is in some doubt; see the notes after the results.", "structure": {"cell": {"a": 4.387, "c": 10.113}, "sites": [["La", "2a", 0, 0, 0], ["Pd", "4d", 0, 0.5, 0.25], ["Ge", "4e", 0, 0, 0.3758]], "relaxed_in": "r²SCAN", "starting_structure": "a calculated one from the Materials Project", "slab": {"atoms": 40, "thickness_A": 16.1, "surface_cell": {"a": 4.39, "b": 11.02, "gamma": 90.0}}}, "values": {"surface_energy_J_per_m2": 1.26, "work_function_eV": 3.15, "tensile_surface_stress_averaged_over_directions_N_per_m": 0.9, "outer_atoms_move_out_from_slab_middle_A": {"La": -0.34}}, "ground_state": {"method": "r²SCAN", "program": "dft", "energy_above_hull_meV_per_atom": 0, "magnetic_order": "none"}, "notes_on_the_results": {"notes": ["Another cut of this face gives 1.28 J/m², as the mean of its two sides.", "The remaining notes are on the crystal's structure and ground state.", "Learned potentials relaxed some other structures of this formula and put them higher, and DFT didn't calculate them, so one may still be lower."]}, "run_times": {"this_property": ["The learned potential PET-OMat, first guess at the structure, which DFT may not use (5 atoms): 9 s on 4 vCPUs (AMD EPYC).", "The learned potential PET-OMat, screening and relaxations of candidate slabs, 3 runs (at most 112 atoms): from 27 s (1 face) to 2.5 min (13 faces) on 16 vCPUs, summing to 3.5 min.", "r²SCAN relaxation in a fixed cell, 5 runs (cell with vacuum): from 21 s (15 atoms, 81 k-points, 5 steps) to 88 s (40 atoms, 36 k-points, 5 steps) on 16 vCPUs (AMD EPYC), summing to 5.0 min.", "r²SCAN single point, 6 runs: from 21 s (10 atoms, 1,183 k-points) to 69 s (30 atoms, 91 k-points, cell with vacuum) on 16 vCPUs (AMD EPYC), summing to 4.6 min.", "r²SCAN single point, 4 runs: from 19 s (5 atoms, 13×13×13 k-mesh) to 70 s (5 atoms, 2,275 k-points) on 4 vCPUs (AMD EPYC), summing to 3.3 min.", "Together these used 3.7 vCPU-hours.", "These runs were for 5 cuts of its faces together."]}}